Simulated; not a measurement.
{"formula": "FeRh6Pt", "space_group": "P4/mmm", "property": "magnetic ground state among collinear orders", "method": {"name": "r²SCAN", "program": "dft", "known_error": "On metals of V to Ni other than oxides and halides in our tests, it told rightly whether a magnet has a net moment or is an antiferromagnet in 82 of 96, made strong magnets' net moments 14% too large on average, and gave moments to 13 of 22 that have no magnetic order. Its competing phases and elements may have used any of our builds. Put on one zero, their energies agreed within 0.13 meV per atom in nine of ten, but about one magnetic run in fifty ended in another state."}, "notes": ["The moments are spins alone, and a site's is that within a sphere whose radius is about 0.4 of its atom's shortest bond.", "The values with spin–orbit coupling rest on a further run, with no atom moved and the spins started along c. All the others leave it out.", "r²SCAN puts the magnetic metals Cr, Fe and Co too low in energy beside many of their compounds, so one that has been made can seem unstable, most of all where that element is among its competing phases.", "Plain r²SCAN's moments in the antiferromagnetic metals that we tested were about right where the measured ones are large, but 1 to 2 μB too high where those are about 2 μB or less. Plain r²SCAN also gives moments, small or large, to many metals that have no magnetic order."], "caution": "Some of these results are doubtful; see the notes after them.", "values": {"magnetic_order": "antiferromagnetic", "kind_of_order_is_decided_in_this_method": true, "net_moment_μB_per_formula_unit": 0.0, "site_moments_μB": {"Fe": [3.37, -3.37]}, "with_spin_orbit": {"sizes_of_spin_moments_μB": {"Fe": 3.38}}, "without_it_on_the_same_k_points": {"sizes_of_spin_moments_μB": {"Fe": 3.38}}, "list_of_orders": [{"order": "the ground state's order (spins opposed in all of the Fe–Fe pairs at 3.80 Å and all at 5.39 Å)", "energy_meV_per_magnetic_atom": -66}, {"order": "spins opposed in none of the Fe–Fe pairs at 3.80 Å and all at 5.39 Å", "energy_meV_per_magnetic_atom": -64}, {"order": "spins opposed in none of the Fe–Fe pairs at 3.80 Å and half at 5.39 Å", "energy_meV_per_magnetic_atom": -17.6}, {"order": "spins opposed in all of the Fe–Fe pairs at 3.80 Å and none at 5.39 Å", "energy_meV_per_magnetic_atom": -3.1}, {"order": "parallel spins", "energy_meV_per_magnetic_atom": 0}]}, "structure": {"cell": {"a": 5.38, "c": 3.81}, "sites": [["Fe", "1a", 0, 0, 0], ["Rh", "2f", 0, 0.5, 0], ["Rh", "4k", 0.2464, 0.2464, 0.5], ["Pt", "1c", 0.5, 0.5, 0]], "relaxed_in": "r²SCAN", "starting_structure": "a calculated one from the Alexandria database"}, "ground_state": {"method": "r²SCAN", "program": "dft", "energy_above_hull_meV_per_atom": 51}, "notes_on_the_results": {"notes": ["By their coarse meshes of k-points, the list's energies can be several meV off.", "Spins are opposed in all of the Fe–Fe pairs at 3.81 Å and in all at 5.38 Å. The spins form alternating (111) layers, 2.7 Å apart.", "This is the lowest state found from seven collinear starts. The list's distances and energies, per Fe, are from rougher runs with fewer k-points, on the structure relaxed from parallel spins. With the two compared states relaxed and with the full k-points, this state lies 55 meV per Fe below parallel spins. The list leaves out further states, from +8.9 up.", "By our own fit to the orders' energies, the couplings compete. So a non-collinear order, which this search leaves out, may be lower."]}}